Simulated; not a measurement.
{"formula": "Ti5Ir3", "space_group": "P4/mmm", "property": "orbital make-up of the electronic states", "method": {"name": "r²SCAN, with Löwdin's projections of the states", "program": "our DFT code", "known_error": "In our tests on 61 crystals, our DFT code and VASP agreed within 0.05 eV on a centre and 1 point on a share nine times in ten, but another choice of orbitals often changes a share by 10 to 60% of itself, and typically moves a centre by 0.1 eV, or by 0.3 for an early metal's d and 0.7 for a metal's p."}, "notes": ["Our DFT code projects the states on free atoms' orbitals, made orthogonal by Löwdin's method, and our own script averages over energy, so counts and shares are approximate.", "A shell's centre is the mean energy of the middle 80% of its filled states, over all its element's atoms, and its marks are the means around their 10% and 90% points. Its count includes its share of the bonds, so a formally empty shell has one too.", "Energies are from the Fermi level, and states are counted down to −12 eV, or −17 for Ti 3d. A shell may have gaps between its marks, so its centre is a mean and needn't be a level. Weight in a distant band can pull a mark far out, and the centre too.", "Densities of states are of both spins, and are converged to about 5%, except beside narrow peaks and in dips. Those at the Fermi level are averaged over about 0.1 eV, so beside a steep edge they take in its tail.", "The rest of the states lies in shells that aren't named, such as most elements' outer s, or in no orbital, as between the atoms. Most metals' empty p shells aren't projected on, so their neighbours' counts and shares take in part of that weight.", "These states are calculated without spin–orbit coupling, which would split Ir 5d."], "values": {"filled_shells": {"Ti 3d": {"electrons_per_atom": 2.9, "centre_eV": -2.24, "lower_mark_eV": -5.1, "upper_mark_eV": -0.6}, "Ir 5d": {"electrons_per_atom": 8.0, "centre_eV": -3.97, "lower_mark_eV": -5.5, "upper_mark_eV": -2.3}}, "states_at_the_fermi_level_per_eV_per_atom": 0.56, "mean_states_per_eV_per_atom_in_ranges_from_the_fermi_level": {"−1.5 to 0 eV": 0.74, "−0.3 to 0 eV": 0.39, "0 to 0.3 eV": 0.87, "0 to 1.5 eV": 1.43}, "shares_at_the_fermi_level_percent": {"Ti 3d": 59, "Ir 5d": 29, "the rest": 12}, "states_at_the_fermi_level_per_eV_per_atom_of_its_element": {"Ti 3d": 0.52, "Ir 5d": 0.43}}, "structure": {"cell": {"a": 3.063, "c": 12.916}, "sites": [["Ti", "1a", 0, 0, 0], ["Ti", "2g", 0, 0, 0.2462], ["Ti", "2h", 0.5, 0.5, 0.3771], ["Ir", "1b", 0, 0, 0.5], ["Ir", "2h", 0.5, 0.5, 0.1207]], "relaxed_in": "r²SCAN", "starting_structure": "a calculated one from the Alexandria database"}, "ground_state": {"method": "r²SCAN", "program": "our DFT code", "energy_above_hull_meV_per_atom": 18, "magnetic_order": "none"}, "notes_on_the_results": {"notes": ["Within 1.5 eV of the Fermi level the density of states, per eV and atom and averaged over about 0.1 eV, is highest (2.14) at +1.20 eV. Within 1.5 eV of the Fermi level it is lowest (0.38) at −0.15 eV."]}, "run_times": {"this_property": ["Our DFT code, r²SCAN single point with density of states (8 atoms, 432 k-points, 2,205-point k-mesh for the density of states): 35 s on 4 vCPUs (AMD EPYC)."]}}